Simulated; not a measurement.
{"formula": "Sr3Th3PuN8", "space_group": "R-3m", "property": "relaxed structure and formation energy", "method": {"name": "r²SCAN", "program": "dft", "known_error": "On compounds of Pa to Cm in our tests, with or without rVV10, it missed over 50 measured formation enthalpies by 0.07 to 0.08 eV per atom and 147 volumes by 2.2% on average."}, "notes": ["A learned potential took the relaxation's first steps, and DFT finished it. No distortion of lower symmetry was looked for, except any that an order of spins or orbitals brings, so the crystal may be unstable against one.", "The values with spin–orbit coupling rest on a further run, with no atom moved and the spins started along c. All the others leave it out. With Pa to Cm we haven't tested the coupling's effect on the formation energy against measurement, and it can differ much between functionals and between programs.", "The hull is built from a list of measured and predicted phases of these elements, in the same method. Most of those were relaxed by a learned potential and then loosely by DFT, which in a few left the potential's cell as it was.", "In our tests the cohesive energies of Th to Cm missed by up to 1 eV per atom.", "The density takes Pu's mass number as 244.", "A label such as N1 counts that element's sites, in the structure's order.", "The formation energy is relative to fcc Sr (ferromagnetic in r²SCAN, unlike the real metal; the moments lower that metal by about 8 meV per Sr atom), fcc Th, distorted δ-Pu (not its usual form, antiferromagnetic in r²SCAN, unlike the real metal) and N₂ molecules.", "Our list of phases has no other structure of this formula, so none was compared.", "A partly filled 5f shell has several states in r²SCAN, and a calculation can end in one that is up to 0.1 eV per atom above the lowest, with another gap and another ranking of the magnetic orders.", "The moments on plutonium are the spins alone, without the orbital moment, which opposes the spin and is usually as large or larger. The real moments on plutonium, and their order, may be quite different, or they may vanish.", "Thorium and plutonium have no stable isotopes, so this crystal is radioactive.", "r²SCAN can choose the wrong magnetic order, or give one to a crystal that really has none."], "structure": {"cell": {"a": 7.303, "c": 18.101}, "sites": [["Sr", "9d", 0.5, 0, 0.5], ["Th", "9e", 0.5, 0, 0], ["Pu", "3a", 0, 0, 0], ["N", "6c", 0, 0, 0.2623], ["N", "18h", 0.1498, 0.8502, 0.0618]], "relaxed_in": "r²SCAN", "before_relaxation": {"source": "a calculated one from the Alexandria database", "space_group": "R-3m", "cell": {"a": 7.321, "c": 18.158}, "sites": [["Sr", "9d", 0.5, 0, 0.5], ["Th", "9e", 0.5, 0, 0], ["Pu", "3a", 0, 0, 0], ["N", "6c", 0, 0, 0.2626], ["N", "18h", 0.1498, 0.8502, 0.0613]]}}, "values": {"formation_energy_eV_per_atom": -1.39, "energy_above_hull_meV_per_atom": 73, "cohesive_energy_eV_per_atom": 5.71, "band_gap_eV": 0.73, "gap_is_direct": false, "least_direct_gap_eV": 0.86, "density_g_per_cm3": 7.84, "volume_Å3_per_atom": 18.58, "magnetic_order": "antiferromagnetic", "kind_of_order_is_decided_in_this_method": true, "net_moment_μB_per_formula_unit": 0.0, "formation_energy_with_spin_orbit_eV_per_atom": -1.422, "band_gap_with_spin_orbit_eV": 0.64, "dimensions_of_bonding": 3, "is_polar": false, "nearest_neighbours_Å": {"Pu–N": 2.2, "Th–N": 2.47, "Sr–N": 2.73}, "neighbours": {"Sr": "6 N (2 at 2.73 and 4 at 2.76 Å) [SrN₆ octahedron, angles 73 to 107°]", "Th": "6 N (2 at 2.47 and 4 at 2.49 Å), 4 Th at 3.65 Å and 2 Pu at 3.65 Å [ThN₆ octahedron, angles 72 to 108°]", "Pu": "6 N at 2.20 Å and 6 Th at 3.65 Å [PuN₆ octahedron, angles 84 to 96°]", "N1": "3 Th at 2.47 Å and 3 Sr at 2.73 Å", "N2": "1 Pu at 2.20 Å, 2 Th at 2.49 Å and 2 Sr at 2.76 Å"}, "shortest_distances_of_other_pairs_Å": {"Sr–Sr": 3.65, "Sr–Th": 3.68, "Sr–Pu": 3.68}, "lowest_mixture_of_other_formulas": [{"formula": "SrThN2", "space_group": "R-3m", "share_of_atoms": 0.4, "formation_energy_eV_per_atom": -1.535, "structure_is_by_analogy": true}, {"formula": "SrPuN2", "space_group": "R-3m", "share_of_atoms": 0.267, "formation_energy_eV_per_atom": -1.328, "structure_is_by_analogy": true}, {"formula": "Th3N4", "space_group": "R-3m", "share_of_atoms": 0.233, "formation_energy_eV_per_atom": -1.84, "structure_is_from": "the Materials Project"}, {"formula": "SrN2", "space_group": "I4/mmm", "share_of_atoms": 0.1, "formation_energy_eV_per_atom": -0.654, "structure_is_from": "the Materials Project"}], "energy_above_that_mixture_meV_per_atom": 73}, "notes_on_the_results": {"notes": ["Through its 6 N, Sr shares edges with 4 Sr, 4 Th and 2 Pu, and corners with 6 Th. Through its 6 N, Th shares edges with 4 Sr, 4 Th and 2 Pu, and corners with 6 Sr. Through its 6 N, Pu shares edges with 6 Sr and 6 Th.", "In its magnetic order, a distortion strains the crystal by up to 0.6% and shifts atoms by up to 0.06 Å, which is averaged out in the structure that is given. Before that averaging, Pu has 6 N (4 at 2.17 and 2 at 2.27 Å).", "Its gap is called direct or indirect in the zone of the magnetic cell, which is twice as large as the crystal's primitive cell and folds its bands. r²SCAN puts the filled 5f levels of plutonium too high and the empty ones too low, so the real gap may be much wider than r²SCAN's.", "Spin–orbit coupling changes the gap by at most a third, and on average narrows the direct gaps by under a third of the least one, so the bands are taken not to be inverted by it."]}, "run_times": {"relaxation_and_ground_state": ["The learned potential PET-OMat, first guess at the structure, which DFT may not use (15 atoms): 7 s on 4 vCPUs (Intel Xeon).", "r²SCAN single point, 7 runs (15 atoms): from 19 s (5×5×5 k-mesh, light settings) to 66 s (128 k-points, spin-polarised, light settings) on 4 vCPUs (Intel Xeon), summing to 6.2 min.", "r²SCAN single point, 13 runs (spin-polarised): from 16 s to 2.5 min (both of those: 30 atoms, 64 k-points, light settings) on 16 vCPUs, summing to 13 min.", "r²SCAN relaxation, 4 runs (spin-polarised): from 1.8 min (15 atoms, 4×4×4 k-mesh, 15 steps) to 5.2 min (30 atoms, 32 k-points, 9 steps) on 16 vCPUs, summing to 12 min.", "r²SCAN single point with band energies, 3 runs (30 atoms, spin-polarised): from 48 s (24 k-points, bands at 13 k-points) to 2.8 min (100 k-points, bands at 92 k-points) on 16 vCPUs (Intel Xeon), summing to 4.6 min.", "r²SCAN+SOC single point with band energies, 2 runs (30 atoms, 24 k-points): 9.5 min (bands at 13 k-points) and 33 min (with a search for the band edges over many further k-points) on 16 vCPUs.", "Together these used 20 vCPU-hours."]}}